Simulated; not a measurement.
{"formula": "SrAgSb", "space_group": "P6_3/mmc", "property": "infrared spectrum", "method": {"name": "r²SCAN+rVV10, from the harmonic vibrations at Γ and the Born charges, with the response to a field in r²SCAN", "program": "dft", "known_error": "In our tests of r²SCAN on 200 measured infrared and Raman lines of 41 crystals, half of the frequencies were within 1.6% and nine in ten within 7%, soft ones worst, but no intensity was compared with a measurement."}, "notes": ["By symmetry, the optical modes are 2E2g, seen in Raman spectra alone; 2A2u + 2E1u, seen in infrared spectra alone; and 2B1g + B2u + E2u, seen in neither.", "Only a few kinds of bond are examined in naming a mode's motion, so it may also stretch others.", "The lines are at their harmonic, transverse frequencies. Stability away from Γ wasn't calculated. Intensities are areas, averaged over directions and for a mole of the formula as it's written. A relative one has the largest as 100, and is null where symmetry forbids the line. Brackets give the direction of the field that is absorbed. Only the main shares of the kinetic energy are given.", "The remaining notes are on the crystal's structure and ground state.", "With spin–orbit coupling a gap in r²SCAN+rVV10 is usually too narrow, so it needn't be nearer the real one than the gap without."], "caution": "Some of these results are doubtful; see the notes after them.", "values": {"infrared_active_lines": 4, "strongest_line_cm-1": null}, "structure": {"cell": {"a": 4.762, "c": 8.556}, "sites": [["Sr", "2a", 0, 0, 0], ["Ag", "2c", "1/3", "2/3", 0.25], ["Sb", "2d", "1/3", "2/3", 0.75]], "relaxed_in": "r²SCAN+rVV10", "starting_structure": "a calculated one from the Open Quantum Materials Database"}, "ground_state": {"method": "r²SCAN+rVV10", "program": "dft", "energy_above_hull_meV_per_atom": 0, "magnetic_order": "none"}, "notes_on_the_results": {"notes": ["In r²SCAN+rVV10 the gap is only 0.20 eV, under the 0.3 eV that we ask of an infrared spectrum. So the spectrum's numbers are only as calculated, and none but the number of lines counts as a value.", "The Born charges, as means over directions and each element's atoms, are 2.46 for Sr, 0.71 for Ag and −3.16 for Sb. A line's dipole needn't follow from the mean Born charges, since their principal values run from 0.28 to 0.92 for Ag.", "Spin–orbit coupling closes the gap in r²SCAN+rVV10, so these values, which leave it out, may be far off.", "The remaining notes are on the crystal's structure and ground state.", "Learned potentials relaxed some other structures of this formula and put them higher, and DFT didn't calculate them, so one may still be lower.", "In r²SCAN+rVV10, a gap as narrow as this crystal's is often half the real one, or less."]}, "run_times": {"this_property": ["r²SCAN+rVV10 finite-difference Γ-point phonons with their ground state (6 atoms, 320 k-points): 25 s on 16 vCPUs (AMD EPYC).", "r²SCAN DFPT permittivity and Born charges with their ground state (6 atoms, 320 k-points, further k-points of its own for the field's response): 44 s on 16 vCPUs (AMD EPYC).", "Together these used 18 vCPU-minutes."]}}